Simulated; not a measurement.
{"formula": "CrTa6C3S6", "space_group": "C2/m", "property": "electric field gradients and quadrupole couplings", "method": {"name": "r²SCAN", "program": "dft", "known_error": "In our tests on 74 crystals, none a known magnet or with a U, 83 quadrupole couplings lay typically 10% from the measured ones, but small ones can be far off, and in four salts with nearly degenerate d orbitals Fe's Mössbauer splittings were mostly 1.6 to 3 times too large."}, "notes": ["The gradients are for atoms at rest. Vzz is the tensor's principal value of largest size. A coupling is the size of eQVzz/h, for the isotope's tabulated quadrupole moment Q (Stone, IAEA, INDC(NDS)-0833, 2021). A site's number counts its element's sites in the structure's order.", "Spin–orbit coupling is left out, which can move the gradients at and beside Ta. In our tests it moved some heavy elements' by next to nothing, and Bi's in Bi₂Se₃ by over half.", "The gradients are those of the magnetic state, whose order, uneven filling of the orbitals or slight distortion can give a site a gradient or an asymmetry that the structure's symmetry forbids. Where it makes a site's atoms differ, the largest is given. An NQR line leaves out the hyperfine field of that order, which would split it.", "The remaining notes are on the crystal's structure and ground state.", "r²SCAN can give a metal moments that are too large, or that the real one lacks, and can choose the wrong order."], "caution": "Some of these results are doubtful; see the notes after them.", "values": {"sites": {"Cr": {"Vzz_1e21_V_per_m2": -0.65, "asymmetry": 0.46, "isotope": "53Cr", "quadrupole_coupling_size_MHz": 2.36, "highest_NQR_line_MHz": 1.22}, "Ta1": {"Vzz_1e21_V_per_m2": -3.79, "asymmetry": 0.25, "isotope": "181Ta", "quadrupole_coupling_size_MHz": 291, "highest_NQR_line_MHz": 61.9}, "Ta2": {"Vzz_1e21_V_per_m2": -3.37, "asymmetry": 0.22, "isotope": "181Ta", "quadrupole_coupling_size_MHz": 258, "highest_NQR_line_MHz": 55.1}, "C1": {"Vzz_1e21_V_per_m2": -0.31, "asymmetry": 0.83}, "C2": {"Vzz_1e21_V_per_m2": 0.27, "asymmetry": 0.53}, "S1": {"Vzz_1e21_V_per_m2": 3.76, "asymmetry": 0.37, "Vzz_axis": "towards a neighbouring Cr", "isotope": "33S", "quadrupole_coupling_size_MHz": 6.31, "highest_NQR_line_MHz": 3.23}, "S2": {"Vzz_1e21_V_per_m2": 3.58, "asymmetry": 0.25, "Vzz_axis": "towards a neighbouring Cr", "isotope": "33S", "quadrupole_coupling_size_MHz": 6.0, "highest_NQR_line_MHz": 3.03}}}, "structure": {"cell": {"a": 5.739, "b": 9.948, "c": 8.792, "beta": 102.55}, "sites": [["Cr", "2a", 0, 0, 0], ["Ta", "4i", 0.123, 0, 0.3719], ["Ta", "8j", 0.1228, 0.3338, 0.3669], ["C", "2d", 0, 0.5, 0.5], ["C", "4h", 0, 0.17, 0.5], ["S", "4i", 0.275, 0, 0.8251], ["S", "8j", 0.2258, 0.1667, 0.1771]], "relaxed_in": "r²SCAN", "starting_structure": "a calculated one from the Materials Project"}, "ground_state": {"method": "r²SCAN", "program": "dft", "energy_above_hull_meV_per_atom": 7, "magnetic_order": "antiferromagnetic"}, "notes_on_the_results": {"notes": ["By Löwdin's projections, S1's p orbital along the axis of Vzz holds 1.49 electrons, and the two across it 1.55 each on average; S2's p orbital along the axis of Vzz holds 1.50 electrons, and the two across it 1.55 each on average. These counts move charge from anions to cations, so they compare only between sites with like neighbours, and to about 0.03 electron. In our tests an imbalance of under 0.2 electron followed the gradient poorly.", "At Cr, Ta1, Ta2, C1 and C2, a coarser mesh of k-points may change the gradient by up to a quarter, or by 0.04 × 10²¹ V/m² where it is small.", "Where the asymmetry is near 1, Vzz's sign and axis say little."]}, "run_times": {"this_property": ["r²SCAN single point with electric field gradients, 2 runs (32 atoms, spin-polarised): 2.3 min (120 k-points) and 4.0 min (216 k-points) on 16 vCPUs (AMD EPYC).", "r²SCAN single point (32 atoms, 240 k-points, spin-polarised): 6.4 min on 16 vCPUs (AMD EPYC).", "Together these used 3.4 vCPU-hours."]}}